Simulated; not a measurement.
{"formula": "Sr3P2", "space_group": "I-42d", "property": "lattice thermal conductivity", "of": {"temperature_K": 600}, "method": {"name": "the phonons' Boltzmann equation with three-phonon, four-phonon and isotope scattering, and wave-like tunnelling between branches, on forces from r²SCAN+rVV10", "program": "The DFT code, phono3py 4.13 and FourPhonon 1.3, with our own scripts for the force constants", "known_error": "In our test of r²SCAN near 300 K on 7 crystals with such strongly damped phonons, it was typically a factor of 1.4 from the measured value, and mostly too low."}, "notes": ["The conductivity is a mean over directions, for the perfect lattice as it is at 0 K, whether or not that survives to this temperature.", "The force constants were fitted to the forces in 36 randomly displaced supercells, with Born charges found by perturbation theory with r²SCAN.", "The strongest bonds set the cubic forces' share, which says little of a loosely held atom.", "The carriers' medians are weighted by the heat that each mode carries, and that of the free path needn't be the product of the other two. These medians follow whichever modes still carry the heat, so more scattering can raise them.", "Branches are counted from the lowest at each wavevector.", "The phonons' mesh has 150 wavevectors, and a listed mode's share of the heat is that of all its equivalent wavevectors together. The modes nearest Γ also stand for the longer waves that the mesh misses, so their shares, and those of the lowest frequencies, depend on the mesh.", "Tunnelling between branches is in the conductivity, and is left out of the shares of the heat and of the medians.", "An element's sites are numbered in the order in which the structure lists them.", "Wavevectors q are in the reciprocal axes of the conventional cell."], "caution": "Some of these results are doubtful; see the notes after them.", "values": {"conductivity_W_per_m_K": 0.81, "conductivity_by_axis_W_per_m_K": {"a": 0.79, "b": 0.79, "c": 0.86}, "isotopically_pure_conductivity_W_per_m_K": 0.81, "conductivity_in_100_nm_grains_W_per_m_K": 0.71, "conductivity_by_axis_within_one_100_nm_grain_W_per_m_K": {"a": 0.71, "b": 0.71, "c": 0.73}, "frequency_below_which_heat_is_carried_in_100_nm_grains_cm-1": {"50%": 36, "90%": 78}, "percent_of_heat_by_the_lowest_three_branches_in_100_nm_grains": 72, "lattice_thermal_diffusivity_mm2_per_s": 0.6, "isochoric_heat_capacity_MJ_per_m3_K": 1.36, "heat_carriers": {"median_free_path_nm": 17, "median_speed_km_per_s": 2.3, "median_lifetime_ps": 5.7, "percent_of_heat_capacity_that_carries_half_the_heat": 0.4}, "frequency_below_which_heat_is_carried_cm-1": {"50%": 34, "90%": 69}, "percent_of_heat_by_frequency_cm-1": {"0 to 20": 25, "20 to 40": 40, "40 to 60": 22, "60 to 80": 5, "80 to 100": 2, "100 to 120": 2, "over 120": 4}, "percent_of_heat_by_branch": {"1": 26, "2": 28, "3": 23, "4": 3, "5": 5, "6": 1, "7 to 120": 14}, "modes_that_carry_the_most_heat": [{"branch": 3, "at": "q = (1/5, 0, 1/3)", "equivalent_wavevectors": 8, "frequency_cm-1": 36, "speed_km_per_s": 4.1, "lifetime_ps": 5.8, "percent_of_heat": 6.7}, {"branch": 3, "at": "q = (1/5, 0, 0)", "equivalent_wavevectors": 4, "frequency_cm-1": 33, "speed_km_per_s": 4.4, "lifetime_ps": 6.7, "percent_of_heat": 5.3}, {"branch": 2, "at": "q = (1/5, 0, 0)", "equivalent_wavevectors": 4, "frequency_cm-1": 17, "speed_km_per_s": 2.3, "lifetime_ps": 21, "percent_of_heat": 4.8}, {"branch": 2, "at": "q = (1/5, 0, 1/3)", "equivalent_wavevectors": 8, "frequency_cm-1": 23, "speed_km_per_s": 2.9, "lifetime_ps": 8.4, "percent_of_heat": 4.7}, {"branch": 1, "at": "q = (1/5, 0, 1/3)", "equivalent_wavevectors": 8, "frequency_cm-1": 18, "speed_km_per_s": 2.1, "lifetime_ps": 15, "percent_of_heat": 4.6}, {"branch": 1, "at": "q = (1/5, 0, 0)", "equivalent_wavevectors": 4, "frequency_cm-1": 15, "speed_km_per_s": 2.1, "lifetime_ps": 20, "percent_of_heat": 3.7}, {"branch": 2, "at": "q = (0, 0, 1/3)", "equivalent_wavevectors": 2, "frequency_cm-1": 10, "speed_km_per_s": 2.4, "lifetime_ps": 67, "percent_of_heat": 3.6}, {"branch": 1, "at": "q = (0, 0, 1/3)", "equivalent_wavevectors": 2, "frequency_cm-1": 10, "speed_km_per_s": 2.4, "lifetime_ps": 67, "percent_of_heat": 3.6}], "heat_capacity_weighted_anharmonic_linewidth_percent_of_frequency": 5.9, "cubic_forces_at_classical_thermal_displacements_percent_of_harmonic": 24, "four_phonon_percent_of_heat_carrying_phonons_scattering": 12, "tunnelling_percent_of_conductivity": 40}, "structure": {"cell": {"a": 9.299, "c": 27.779}, "sites": [["Sr", "16e", 0.0616, 0.1889, 0.065], ["Sr", "16e", 0.0688, 0.1913, 0.3902], ["Sr", "16e", 0.0818, 0.1624, 0.7313], ["P", "8c", 0, 0, 0.1633], ["P", "8d", 0.379, 0.25, 0.125], ["P", "16e", 0.1469, 0.2393, 0.2875]], "relaxed_in": "r²SCAN+rVV10", "starting_structure": "a calculated one from the Materials Project"}, "ground_state": {"method": "r²SCAN+rVV10", "program": "dft", "energy_above_hull_meV_per_atom": 0, "magnetic_order": "none"}, "notes_on_the_results": {"notes": ["The conductivity would be 8% higher without four-phonon scattering, and 1% higher in the relaxation-time approximation.", "Our own correction for the longest sound waves, which phono3py's mesh samples poorly, gives 10% of the conductivity.", "The grains' walls are taken to scatter every phonon. The conductivity in grains includes 0.33 W/(m K) of tunnelling, which was calculated again with the walls' scattering added to the modes' widths. The values by axis within one grain include tunnelling.", "Tunnelling isn't calculated again for the mean values without four-phonon scattering and with one isotope of each element, but is held at 0.33 W/(m K).", "By the fitted force constants, the lowest optical mode at Γ is 46 cm⁻¹, moving the atoms mostly perpendicular to c, with 87% of its kinetic energy on Sr (47% on Sr1 and 28% on Sr3) and 13% on P; and the lowest mode of the waves that double the cell, at the zone-boundary point q = (0, 0, 1), is 28 cm⁻¹, moving the atoms mostly perpendicular to c, with 84% of its kinetic energy on Sr (31% on Sr1 and 29% on Sr2) and 16% on P. Under 40 cm⁻¹ the fit can be off by tens of cm⁻¹, and can hide a weak instability. A mode can be low because its atoms are heavy, so these shares needn't show which atom is held most loosely.", "At 600 K its phonons are strongly damped. Heat then also shifts their frequencies, which is left out, and can change the value by a third or more.", "A separate calculation of its harmonic spectrum, by frozen waves, found no imaginary mode at its own wavevectors.", "The remaining notes are on the crystal's structure and ground state.", "An estimate puts this formula's other structure higher. It rests on a stored DFT result in the DFT code's r²SCAN, shifted by a fit to the scale of the DFT code's r²SCAN+rVV10. Only the shift depends on a structure that a learned potential relaxed.", "In r²SCAN+rVV10, a gap as narrow as this crystal's is often half the real one, or less."]}, "run_times": {"this_property": ["Drawing of randomly displaced supercells: 4 s on 4 vCPUs (Intel Xeon).", "r²SCAN+rVV10 single point, 32 runs: from 44 s (120 atoms, 2×2×2 k-mesh) to 6.3 min (200 atoms, 12 k-points) on 16 vCPUs, summing to 70 min.", "r²SCAN+rVV10 single point, 8 runs: from 5 s (200 atoms, 4 k-points) to 10 s (200 atoms, 12 k-points) on one H100 GPU, summing to 57 s.", "r²SCAN DFPT permittivity and Born charges with their ground state (40 atoms, 32 k-points, further k-points of its own for the field's response): 15 s on one H100 GPU.", "phono3py and FourPhonon, phonon Boltzmann transport with three-phonon scattering and randomly sampled four-phonon processes, after a fit of force constants to given forces (40 atoms, 150 three-phonon q-points): 7.7 min on 16 vCPUs (AMD EPYC).", "Together these used 21 vCPU-hours and 72 s of an H100."]}}